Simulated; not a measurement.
{"series": "Selective deposition: a molecule's loss from a layer of SiMe₃(NHSiMe₃) [hexamethyldisilazane] on each surface, by H₂ [hydrogen]", "what_changes": "the surface", "about": "These values are gathered from the members' own records, and the series may have further members that aren't given here. A pair of members is compared in the methods that have both. The methods disagree on it if two put it in opposite orders, each by more than any stated margin, and it's otherwise too close to tell if one is within that margin. Signs are counted likewise. A percentage is null where the mean size is within the margin. Agreement between methods doesn't show that they're right.", "quantities": [{"quantity": "the energy of the fastest reaction's top, from the reactants, in eV", "methods_and_checks": ["Each member is the first loss from one small, full layer, of a molecule from its better-held half (or of the nearest pairs, for a disulfide). A molecule's going back as it came is left out of the losses by heat. Which sorts were searched depends on what lies near those molecules, such as a proton of the face's, so a difference between members may be their packings' doing. A lower path, or another reaction altogether, may exist. Plane-wave PAW DFT on slabs in the DFT code. Learned potentials proposed the structures, r²SCAN+rVV10 converged them, and any other method is a single point on those. Energies have no zero-point terms. The fastest of the searched reactions is taken for each member, by transition-state theory at 250 °C and 10 Pa, so its sort can change along the series. No rate can exceed the gas's collisions with a site. A star marks what is bound to the surface, and an amorphous face is one small patch, whose sites may not be typical. A product can fall back until its by-product leaves, or until a further step uses it up, which is assumed to take a second. An H atom that splits off an arriving molecule on a metal is assumed not to return. This method's transition states missed our check against measurements: r²SCAN+rVV10 put 18 of 19, mostly of small molecules on silicon and metals, lower against the gas than experiments do, and was off by 0.38 eV on average (76% of their mean size, or 3.7 decades in a rate at 250 °C), and rev-vdW-DF2 by 0.30 eV (59%). A second check judged r²SCAN+rVV10's mean errors by pass marks that we fixed beforehand. Its measurements are mostly of small molecules, and its desorptions mostly of weakly bound ones, near 200 K. The 55 free-energy barriers to desorption from metals were 22% off, mostly too high, which passes, but is no better than guessing one value for all (rev-vdW-DF2 was 30% off, mostly too low, and misses). Without Au and Ag r²SCAN+rVV10's error is 32%, which would miss. The 31 on bare oxides and graphite were 18% off, which passes (rev-vdW-DF2 was 29% off, and misses). The 20 prefactors of desorption were 1.5 decades off, mostly too high, which only just passes, but is no better than guessing one value for all. The 16 free-energy barriers to a first reaction on metals were 26% off, mostly too low, which misses (rev-vdW-DF2 was 26% off, mostly too low, and misses). The 14 free-energy barriers to a layer's decomposition on metals were 51% off, mostly too high, which misses, and is no better than guessing one value for all (rev-vdW-DF2 was 50% off, and misses). The worst was four times too high, in a perfect layer that left its fragments no free site, and 3 more layers gave no value. The 10 chances that a precursor reacts at a collision were 4.2 decades off, too high in 8, which misses, and is no better than guessing one value for all (rev-vdW-DF2 was 4.0 decades off, too high in 8, and misses). About half of those references are our estimates from the dose that saturates a face, whereas the calculation is for its best site. The 12 chances that H₂ or CH₄ reacts at a collision with a metal were 1.6 decades off, too high in 12, which passes (rev-vdW-DF2 was 1.0 decades off, too high in 10, and passes). The 43 full layers' densities were 27% off, which misses. On metals the outcome was right for 42 of 43 molecules that react on heating, and 18 of 27 that leave whole, which misses. Another 5 of its slowest cases hadn't ended. No rate was checked for a precursor of Mo, Ru or Hf, on a native oxide, or for any precursor on a layer. These are calculated steps on ideal slabs, and no forecast of whether or where a film grows, even where the methods agree. A rule that we built on such steps called 22 of 50 published cases of selective deposition rightly (44%), where always saying “no selectivity” gets 25."], "members": [{"member": "amorphous Al₂O₃ with 7.2 OH per nm²", "note": "C₃H₉OSi* + H₂ → C₃H₁₀OSi + H*. In r²SCAN+rVV10 its products lie 0.67 eV above that top, which can matter more to its rate.", "r²SCAN+rVV10": 1.57, "rev-vdW-DF2": 1.62, "optB88-vdW": 1.69, "HSE06-D3(BJ)": 1.52, "ωB97M-V": 1.67}, {"member": "amorphous SiO₂ with 4.1 OH per nm²", "note": "C₃H₉Si* + H₂ → C₃H₁₀Si + H*. The layer is crowded, in that its weakest molecule gains 0.4 eV less than a lone one in r²SCAN+rVV10. Any one molecule's loss can relieve that, so a fast loss may only thin the layer.", "r²SCAN+rVV10": 2.46, "rev-vdW-DF2": 2.38, "optB88-vdW": 2.44, "HSE06-D3(BJ)": 2.45, "ωB97M-V": 2.59}, {"member": "bare TiN(100)", "note": "C₆H₁₈NSi₂* + H₂ → SiMe₃(NHSiMe₃) + H*. In r²SCAN+rVV10 its products lie 1.06 eV above that top, which can matter more to its rate. Its cell is the wider one.", "r²SCAN+rVV10": 0.46, "rev-vdW-DF2": 0.42, "optB88-vdW": 0.46}, {"member": "methylated amorphous SiO₂ (a model of SiOCH), with 2.8 Si–CH₃ and 1.4 OH per nm²", "note": "C₃H₉Si* + H₂ → C₃H₁₀Si + H*.", "r²SCAN+rVV10": 2.55, "rev-vdW-DF2": 2.5, "optB88-vdW": 2.53, "HSE06-D3(BJ)": 2.56, "ωB97M-V": 2.67}], "agreement": {"margin": 0.03, "all methods": {"on_each_member's_sign": {"agree": 4, "disagree": 0}, "on_each_pair's_order": {"agree": 6, "disagree": 0}}, "rev-vdW-DF2 against r²SCAN+rVV10": {"on_each_member's_sign": {"agree": 4, "disagree": 0}, "on_each_pair's_order": {"agree": 6, "disagree": 0}, "mean_difference": -0.03, "mean_absolute_difference_as_percent_of_the_mean_size": 3.1, "mean_absolute_difference_in_changes_between_members_as_percent_of_their_mean_size": 5.6}, "optB88-vdW against r²SCAN+rVV10": {"on_each_member's_sign": {"agree": 4, "disagree": 0}, "on_each_pair's_order": {"agree": 6, "disagree": 0}, "mean_difference": 0.02, "mean_absolute_difference_as_percent_of_the_mean_size": 2.3, "mean_absolute_difference_in_changes_between_members_as_percent_of_their_mean_size": 6.1}, "HSE06-D3(BJ) against r²SCAN+rVV10": {"on_each_member's_sign": {"agree": 3, "disagree": 0}, "on_each_pair's_order": {"agree": 3, "disagree": 0}, "mean_difference": -0.0167, "mean_absolute_difference_as_percent_of_the_mean_size": 1.1, "mean_absolute_difference_in_changes_between_members_as_percent_of_their_mean_size": 6.1}, "ωB97M-V against r²SCAN+rVV10": {"on_each_member's_sign": {"agree": 3, "disagree": 0}, "on_each_pair's_order": {"agree": 3, "disagree": 0}, "mean_difference": 0.117, "mean_absolute_difference_as_percent_of_the_mean_size": 5.3, "mean_absolute_difference_in_changes_between_members_as_percent_of_their_mean_size": 3.1}}}, {"quantity": "the fastest reaction's barrier from the bound molecule, in eV", "methods_and_checks": ["Each member is the first loss from one small, full layer, of a molecule from its better-held half (or of the nearest pairs, for a disulfide). A molecule's going back as it came is left out of the losses by heat. Which sorts were searched depends on what lies near those molecules, such as a proton of the face's, so a difference between members may be their packings' doing. A lower path, or another reaction altogether, may exist. Plane-wave PAW DFT on slabs in the DFT code. Learned potentials proposed the structures, r²SCAN+rVV10 converged them, and any other method is a single point on those. Energies have no zero-point terms. The fastest of the searched reactions is taken for each member, by transition-state theory at 250 °C and 10 Pa, so its sort can change along the series. No rate can exceed the gas's collisions with a site. A star marks what is bound to the surface, and an amorphous face is one small patch, whose sites may not be typical. A product can fall back until its by-product leaves, or until a further step uses it up, which is assumed to take a second. An H atom that splits off an arriving molecule on a metal is assumed not to return. This method's transition states missed our check against measurements: r²SCAN+rVV10 put 18 of 19, mostly of small molecules on silicon and metals, lower against the gas than experiments do, and was off by 0.38 eV on average (76% of their mean size, or 3.7 decades in a rate at 250 °C), and rev-vdW-DF2 by 0.30 eV (59%). A second check judged r²SCAN+rVV10's mean errors by pass marks that we fixed beforehand. Its measurements are mostly of small molecules, and its desorptions mostly of weakly bound ones, near 200 K. The 55 free-energy barriers to desorption from metals were 22% off, mostly too high, which passes, but is no better than guessing one value for all (rev-vdW-DF2 was 30% off, mostly too low, and misses). Without Au and Ag r²SCAN+rVV10's error is 32%, which would miss. The 31 on bare oxides and graphite were 18% off, which passes (rev-vdW-DF2 was 29% off, and misses). The 20 prefactors of desorption were 1.5 decades off, mostly too high, which only just passes, but is no better than guessing one value for all. The 16 free-energy barriers to a first reaction on metals were 26% off, mostly too low, which misses (rev-vdW-DF2 was 26% off, mostly too low, and misses). The 14 free-energy barriers to a layer's decomposition on metals were 51% off, mostly too high, which misses, and is no better than guessing one value for all (rev-vdW-DF2 was 50% off, and misses). The worst was four times too high, in a perfect layer that left its fragments no free site, and 3 more layers gave no value. The 10 chances that a precursor reacts at a collision were 4.2 decades off, too high in 8, which misses, and is no better than guessing one value for all (rev-vdW-DF2 was 4.0 decades off, too high in 8, and misses). About half of those references are our estimates from the dose that saturates a face, whereas the calculation is for its best site. The 12 chances that H₂ or CH₄ reacts at a collision with a metal were 1.6 decades off, too high in 12, which passes (rev-vdW-DF2 was 1.0 decades off, too high in 10, and passes). The 43 full layers' densities were 27% off, which misses. On metals the outcome was right for 42 of 43 molecules that react on heating, and 18 of 27 that leave whole, which misses. Another 5 of its slowest cases hadn't ended. No rate was checked for a precursor of Mo, Ru or Hf, on a native oxide, or for any precursor on a layer. These are calculated steps on ideal slabs, and no forecast of whether or where a film grows, even where the methods agree. A rule that we built on such steps called 22 of 50 published cases of selective deposition rightly (44%), where always saying “no selectivity” gets 25."], "members": [{"member": "amorphous Al₂O₃ with 7.2 OH per nm²", "note": "C₃H₉OSi* + H₂ → C₃H₁₀OSi + H*. In r²SCAN+rVV10 its products lie 0.67 eV above that top, which can matter more to its rate.", "r²SCAN+rVV10": 1.63, "rev-vdW-DF2": 1.67, "optB88-vdW": 1.77, "HSE06-D3(BJ)": 1.59, "ωB97M-V": 1.74}, {"member": "amorphous SiO₂ with 4.1 OH per nm²", "note": "C₃H₉Si* + H₂ → C₃H₁₀Si + H*. The layer is crowded, in that its weakest molecule gains 0.4 eV less than a lone one in r²SCAN+rVV10. Any one molecule's loss can relieve that, so a fast loss may only thin the layer.", "r²SCAN+rVV10": 2.48, "rev-vdW-DF2": 2.41, "optB88-vdW": 2.49, "HSE06-D3(BJ)": 2.49, "ωB97M-V": 2.63}, {"member": "bare TiN(100)", "note": "C₆H₁₈NSi₂* + H₂ → SiMe₃(NHSiMe₃) + H*. In r²SCAN+rVV10 its products lie 1.06 eV above that top, which can matter more to its rate. Its cell is the wider one.", "r²SCAN+rVV10": 0.49, "rev-vdW-DF2": 0.47, "optB88-vdW": 0.54}, {"member": "methylated amorphous SiO₂ (a model of SiOCH), with 2.8 Si–CH₃ and 1.4 OH per nm²", "note": "C₃H₉Si* + H₂ → C₃H₁₀Si + H*.", "r²SCAN+rVV10": 2.62, "rev-vdW-DF2": 2.57, "optB88-vdW": 2.64, "HSE06-D3(BJ)": 2.64, "ωB97M-V": 2.76}], "agreement": {"margin": 0.03, "all methods": {"on_each_member's_sign": {"agree": 4, "disagree": 0}, "on_each_pair's_order": {"agree": 6, "disagree": 0}}, "rev-vdW-DF2 against r²SCAN+rVV10": {"on_each_member's_sign": {"agree": 4, "disagree": 0}, "on_each_pair's_order": {"agree": 6, "disagree": 0}, "mean_difference": -0.025, "mean_absolute_difference_as_percent_of_the_mean_size": 2.5, "mean_absolute_difference_in_changes_between_members_as_percent_of_their_mean_size": 5.0}, "optB88-vdW against r²SCAN+rVV10": {"on_each_member's_sign": {"agree": 4, "disagree": 0}, "on_each_pair's_order": {"agree": 6, "disagree": 0}, "mean_difference": 0.055, "mean_absolute_difference_as_percent_of_the_mean_size": 3.0, "mean_absolute_difference_in_changes_between_members_as_percent_of_their_mean_size": 5.8}, "HSE06-D3(BJ) against r²SCAN+rVV10": {"on_each_member's_sign": {"agree": 3, "disagree": 0}, "on_each_pair's_order": {"agree": 3, "disagree": 0}, "mean_difference": -0.00333, "mean_absolute_difference_as_percent_of_the_mean_size": 1.0, "mean_absolute_difference_in_changes_between_members_as_percent_of_their_mean_size": 6.1}, "ωB97M-V against r²SCAN+rVV10": {"on_each_member's_sign": {"agree": 3, "disagree": 0}, "on_each_pair's_order": {"agree": 3, "disagree": 0}, "mean_difference": 0.133, "mean_absolute_difference_as_percent_of_the_mean_size": 5.9, "mean_absolute_difference_in_changes_between_members_as_percent_of_their_mean_size": 4.0}}}, {"quantity": "the fastest reaction's effective free-energy barrier G at 250 °C and 10 Pa, in eV, such that its rate for a site is (kT/h) exp(−G/kT)", "methods_and_checks": ["Each member is the first loss from one small, full layer, of a molecule from its better-held half (or of the nearest pairs, for a disulfide). A molecule's going back as it came is left out of the losses by heat. Which sorts were searched depends on what lies near those molecules, such as a proton of the face's, so a difference between members may be their packings' doing. A lower path, or another reaction altogether, may exist. Plane-wave PAW DFT on slabs in the DFT code. Learned potentials proposed the structures, r²SCAN+rVV10 converged them, and any other method is a single point on those. Energies have no zero-point terms. The fastest of the searched reactions is taken for each member, by transition-state theory at 250 °C and 10 Pa, so its sort can change along the series. No rate can exceed the gas's collisions with a site. A star marks what is bound to the surface, and an amorphous face is one small patch, whose sites may not be typical. A product can fall back until its by-product leaves, or until a further step uses it up, which is assumed to take a second. An H atom that splits off an arriving molecule on a metal is assumed not to return. This method's transition states missed our check against measurements: r²SCAN+rVV10 put 18 of 19, mostly of small molecules on silicon and metals, lower against the gas than experiments do, and was off by 0.38 eV on average (76% of their mean size, or 3.7 decades in a rate at 250 °C), and rev-vdW-DF2 by 0.30 eV (59%). A second check judged r²SCAN+rVV10's mean errors by pass marks that we fixed beforehand. Its measurements are mostly of small molecules, and its desorptions mostly of weakly bound ones, near 200 K. The 55 free-energy barriers to desorption from metals were 22% off, mostly too high, which passes, but is no better than guessing one value for all (rev-vdW-DF2 was 30% off, mostly too low, and misses). Without Au and Ag r²SCAN+rVV10's error is 32%, which would miss. The 31 on bare oxides and graphite were 18% off, which passes (rev-vdW-DF2 was 29% off, and misses). The 20 prefactors of desorption were 1.5 decades off, mostly too high, which only just passes, but is no better than guessing one value for all. The 16 free-energy barriers to a first reaction on metals were 26% off, mostly too low, which misses (rev-vdW-DF2 was 26% off, mostly too low, and misses). The 14 free-energy barriers to a layer's decomposition on metals were 51% off, mostly too high, which misses, and is no better than guessing one value for all (rev-vdW-DF2 was 50% off, and misses). The worst was four times too high, in a perfect layer that left its fragments no free site, and 3 more layers gave no value. The 10 chances that a precursor reacts at a collision were 4.2 decades off, too high in 8, which misses, and is no better than guessing one value for all (rev-vdW-DF2 was 4.0 decades off, too high in 8, and misses). About half of those references are our estimates from the dose that saturates a face, whereas the calculation is for its best site. The 12 chances that H₂ or CH₄ reacts at a collision with a metal were 1.6 decades off, too high in 12, which passes (rev-vdW-DF2 was 1.0 decades off, too high in 10, and passes). The 43 full layers' densities were 27% off, which misses. On metals the outcome was right for 42 of 43 molecules that react on heating, and 18 of 27 that leave whole, which misses. Another 5 of its slowest cases hadn't ended. No rate was checked for a precursor of Mo, Ru or Hf, on a native oxide, or for any precursor on a layer. These are calculated steps on ideal slabs, and no forecast of whether or where a film grows, even where the methods agree. A rule that we built on such steps called 22 of 50 published cases of selective deposition rightly (44%), where always saying “no selectivity” gets 25."], "members": [{"member": "amorphous Al₂O₃ with 7.2 OH per nm²", "note": "C₃H₉OSi* + H₂ → C₃H₁₀OSi + H*. In r²SCAN+rVV10 its products lie 0.67 eV above that top, which can matter more to its rate. In r²SCAN+rVV10 that rate is 10^-14.2 s⁻¹.", "r²SCAN+rVV10": 2.83, "rev-vdW-DF2": 2.79, "optB88-vdW": 2.97, "HSE06-D3(BJ)": 2.8, "ωB97M-V": 2.89}, {"member": "amorphous SiO₂ with 4.1 OH per nm²", "note": "C₃H₉Si* + H₂ → C₃H₁₀Si + H*. In r²SCAN+rVV10 that rate is 10^-21.1 s⁻¹. The layer is crowded, in that its weakest molecule gains 0.4 eV less than a lone one in r²SCAN+rVV10. Any one molecule's loss can relieve that, so a fast loss may only thin the layer.", "rev-vdW-DF2": 3.47, "optB88-vdW": 3.52, "HSE06-D3(BJ)": 3.53, "ωB97M-V": 3.68}, {"member": "bare TiN(100)", "note": "C₆H₁₈NSi₂* + H₂ → SiMe₃(NHSiMe₃) + H*. In r²SCAN+rVV10 its products lie 1.06 eV above that top, which can matter more to its rate. In r²SCAN+rVV10 that rate is 10^-3.3 s⁻¹. Its cell is the wider one.", "r²SCAN+rVV10": 1.69, "rev-vdW-DF2": 1.49, "optB88-vdW": 1.82}, {"member": "methylated amorphous SiO₂ (a model of SiOCH), with 2.8 Si–CH₃ and 1.4 OH per nm²", "note": "C₃H₉Si* + H₂ → C₃H₁₀Si + H*. In r²SCAN+rVV10 that rate is 10^-22.3 s⁻¹.", "r²SCAN+rVV10": 3.67, "rev-vdW-DF2": 3.61, "optB88-vdW": 3.65, "HSE06-D3(BJ)": 3.67, "ωB97M-V": 3.78}]}]}